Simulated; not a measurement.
{"reaction": "Ta(NH2)5 → Ta(NH2)4 + NH2", "what": "Loss of NH2 from pentaamidotantalum as a radical, in the gas", "ligands": {"NH2": "amido"}, "about": "Each species is calculated as one uncharged molecule in vacuum, in its lowest form found, whatever its form in a real solid, liquid or vapour. Molecules are chosen to fill series, and some have never been made.", "series": ["Loss of NH2 from M(NH2)5 as a radical, in the gas", "Loss of X from TaX5 as a radical, in the gas", "Loss of NH2 from Ta(NH2)Z4 as a radical, in the gas", "Loss of NH2 from Ta(NH2)ₙCl₅₋ₙ as a radical, in the gas"], "method": {"program": "The DFT code, in Gaussian basis sets, with all electrons and scalar relativity (X2C).", "structures": "Shapes, conformers and spins were searched with the learned potential OrbMol-v2. The lowest few of each spin were then relaxed in PBE0-D3(BJ), which also gave the harmonic vibrations. That used x2c-TZVPPall on C and H, and the energies' basis on other atoms.", "energies": "Single points on those structures, each with a search for lower electronic states, in x2c-TZVPPall (quadruple zeta from K on) with added diffuse functions, and with no counterpoise correction. Open shells are unrestricted, and so is a singlet where that lowers it. Each species has the spin that is lowest in ωB97M-V, which is the main method. ωB97M(2) is a double hybrid. Its second-order term can fail badly for a partly filled d shell, above all in the first row.", "CCSD(T)": "On restricted Hartree–Fock orbitals, in x2c-TZVPPall, plus MP2's change on going to x2c-QZVPPall with added diffuse functions. Hf to Hg instead have cc-pwCVTZ-PP and cc-pwCVQZ-PP, with core potentials. The valence is correlated, with any shells just under it, and the rest is frozen. It isn't extrapolated to a complete basis.", "thermal_terms": "An ideal gas at 1 bar, of rigid rotors with PBE0-D3(BJ)'s unscaled harmonic vibrations. The entropy of modes under about 100 cm⁻¹ is damped by Grimme's formula. Only one conformer counts, so entropies and free energies of floppy molecules are rough. All the methods share these terms, and the spin–orbit shift.", "charges_and_bond_orders": "Intrinsic charges and spin populations come from the DFT code's own form of intrinsic atomic orbitals, and bond orders are Wiberg–Mayer indices in similar orbitals.", "spin_orbit_coupling": "Its shift is that of self-consistent two-component PBE0, in a triple-zeta basis with spin–orbit core potentials on heavy atoms. A light degenerate radical has its first-order lowering instead, and a free F, Cl or Br atom has its hydride's shift plus that lowering (an atom's from the DFT code's built-in PBE atom)."}, "check_against_measurements": "This reaction counts as unchecked, as the check had too few cases like it. On 30 measured transition metals' bond enthalpies (nearly all to F, Cl or methyl, and none of them to Zr or Hf), ωB97M-V is off by a mean of 18 kJ/mol (4.8%), and passes the marks that were set beforehand.", "check_of_the_search": "Of 139 random reactions that were searched again, with 2.5 times the effort and other random starts, 0 of 263 species and 2 of 32 saddles came out over 4 kJ/mol lower. The largest fall in a barrier was 41 kJ/mol (13%). The reaction enthalpies moved by a mean of 0.1 kJ/mol (0.04%). That leaves out 1 whose repeat hadn't ended.", "products_less_reactants": {"enthalpy_at_298_K_kJ_per_mol": {"ωB97M-V": 342.9, "PBE0-D3(BJ)": 335.8, "r²SCAN-D4": 342.5, "ωB97M(2)": 356.1, "CCSD(T)": 352.2}, "agreement": "The 5 values agree on its sign. They span 20 kJ/mol, or 6% of ωB97M-V's.", "its_parts_kJ_per_mol": {"ωB97M-V electronic energy": 359.4, "spin–orbit shift": -0.7, "PBE0-D3(BJ) zero-point energy": -21.3, "heating to 298 K": 5.6}, "PBE0-D3(BJ)_entropy_at_298_K_J_per_mol_K": 163, "ωB97M-V_Gibbs_energy_at_1_bar_kJ_per_mol": {"298 K": 294, "500 K": 262, "700 K": 230}, "D3(BJ)_dispersion's_part_of_PBE0's_value_kJ_per_mol": 9.0}, "the_broken_bond_in_PBE0-D3(BJ)": {"ligand": "NH2", "distances_Å": {"Ta–N": 2.024}, "bond_order": 0.96, "relaxed_force_constant_N_per_m": 289, "ligand's_intrinsic_charge_e": -0.34, "ligand's_Bader_charge_e": -0.57, "electronic_energy_to_part_the_unrelaxed_fragments_kJ_per_mol": 439, "their_relaxation_afterwards_kJ_per_mol": {"the rest": -85, "the ligand": -2}}, "ceilings_on_the_rate": {"method": "A rough ceiling, as no path was searched: the equilibrium constant, times the rate at which the two products would rejoin if every collision of hard spheres 5 Å across did so, and at most kT/h. A barrier to rejoining, a change of spin or the need to line up makes the real rate lower, perhaps by powers of ten. It's the forward rate alone, in the high-pressure limit, so a small molecule at a reactor's pressure can be far slower, and a surface far faster. The rates aren't checked against measurements, and an error of 10 kJ/mol changes one 8-fold at 300 °C. The methods share their entropies, whose error can be tenfold too, and isn't in the spread.", "200 °C": {"log10_of_the_rate_per_s": {"ωB97M-V": -19.4, "PBE0-D3(BJ)": -18.6, "r²SCAN-D4": -19.3, "ωB97M(2)": -20.8, "CCSD(T)": -20.4}, "spread_across_methods_in_powers_of_ten": 2.2, "in_ωB97M-V": {"set_by": "the products' parting", "ΔH_kJ_per_mol": 342, "log10_of_the_prefactor_of_exp(−ΔH/RT)_per_s": 18.4}}, "300 °C": {"log10_of_the_rate_per_s": {"ωB97M-V": -12.8, "PBE0-D3(BJ)": -12.2, "r²SCAN-D4": -12.8, "ωB97M(2)": -14.0, "CCSD(T)": -13.7}, "spread_across_methods_in_powers_of_ten": 1.9, "in_ωB97M-V": {"set_by": "the products' parting", "ΔH_kJ_per_mol": 341, "log10_of_the_prefactor_of_exp(−ΔH/RT)_per_s": 18.2}}, "400 °C": {"log10_of_the_rate_per_s": {"ωB97M-V": -8.3, "PBE0-D3(BJ)": -7.7, "r²SCAN-D4": -8.2, "ωB97M(2)": -9.3, "CCSD(T)": -9.0}, "spread_across_methods_in_powers_of_ten": 1.6, "in_ωB97M-V": {"set_by": "the products' parting", "ΔH_kJ_per_mol": 340, "log10_of_the_prefactor_of_exp(−ΔH/RT)_per_s": 18.1}}}, "species": [{"species": "Ta(NH2)5", "name": "pentaamidotantalum", "formula": "H10N5Ta", "spin": "singlet", "starts_relaxed": {"by the learned potential": 40, "by DFT, until clearly higher": 2}, "in_PBE0-D3(BJ)": {"bonds_to_the_centre": [{"ligand": "NH2", "count": 2, "distances_Å": {"Ta–N": 1.998}, "bond_order": 0.99, "relaxed_force_constant_N_per_m": 326, "ligand's_intrinsic_charge_e": -0.33}, {"ligand": "NH2", "count": 2, "distances_Å": {"Ta–N": 2.024}, "bond_order": 0.96, "relaxed_force_constant_N_per_m": 289, "ligand's_intrinsic_charge_e": -0.34}, {"ligand": "NH2", "count": 1, "distances_Å": {"Ta–N": 1.975}, "bond_order": 1.05, "relaxed_force_constant_N_per_m": 341, "ligand's_intrinsic_charge_e": -0.3}], "angles_degrees": {"N–Ta–N": [84, 89, 98, 117, 126, 164]}, "centre's_charge_e": {"intrinsic": 1.66, "Bader": 2.81}, "dipole_moment_D": 0.29, "highest_filled_level_eV": -6.44, "orbital_gap_eV": 6.0, "zero_point_energy_kJ_per_mol": 334.8, "entropy_at_298_K_J_per_mol_K": 421, "strongest_harmonic_infrared_bands_[cm⁻¹,km/mol]": [[455, 169], [518, 142], [567, 146], [651, 217], [1535, 160]], "atoms_Å": "Ta 0.000 0.000 0.000; N -0.263 -0.181 -1.972; H 0.491 -0.226 -2.638; H -1.154 -0.086 -2.431; N -2.010 0.057 0.232; H -2.621 0.856 0.153; H -2.572 -0.783 0.229; N 1.914 0.410 -0.515; H 2.237 0.992 -1.274; H 2.690 0.230 0.108; N 0.343 -1.664 1.007; H 0.117 -1.809 1.979; H 0.773 -2.491 0.622; N -0.049 1.697 1.053; H 0.680 2.390 1.040; H -0.865 2.031 1.541"}}, {"species": "Ta(NH2)4", "name": "tetraamidotantalum", "formula": "H8N4Ta", "spin": "doublet", "⟨S²⟩_in_ωB97M-V": 0.753, "starts_relaxed": {"by the learned potential": 32, "by DFT, until clearly higher": 1}, "in_PBE0-D3(BJ)": {"bonds_to_the_centre": [{"ligand": "NH2", "count": 4, "distances_Å": {"Ta–N": 1.983}, "bond_order": 1.04, "relaxed_force_constant_N_per_m": 344, "ligand's_intrinsic_charge_e": -0.35}], "angles_degrees": {"N–Ta–N": [102, 113, 114]}, "centre's_charge_e": {"intrinsic": 1.41, "Bader": 2.39}, "centre's_intrinsic_spin_population": 0.97, "dipole_moment_D": 0.0, "highest_filled_level_eV": -3.73, "orbital_gap_eV": 3.26, "zero_point_energy_kJ_per_mol": 263.1, "entropy_at_298_K_J_per_mol_K": 389, "strongest_harmonic_infrared_bands_[cm⁻¹,km/mol]": [[476, 308], [530, 267], [644, 199], [678, 156], [1561, 97]], "atoms_Å": "Ta 0.000 0.000 0.000; N -1.746 -0.804 0.487; H -2.365 -1.303 -0.136; H -2.035 -0.984 1.441; N 1.501 -1.296 -0.012; H 2.024 -1.606 0.796; H 1.695 -1.925 -0.782; N 0.030 0.695 -1.857; H 0.881 0.913 -2.362; H -0.750 1.105 -2.350; N 0.215 1.406 1.382; H 1.090 1.805 1.691; H -0.541 1.998 1.704"}}, {"species": "NH2", "name": "aminyl radical", "formula": "H2N", "smiles": "[NH2]", "spin": "doublet", "⟨S²⟩_in_ωB97M-V": 0.753}], "run_times": ["search over shapes, conformers and spins, with the learned potential OrbMol-v2, 3 runs (3 to 16 atoms): 13 to 147 s each on 4 vCPUs (AMD EPYC).", "PBE0-D3(BJ) relaxations and vibrations, in the DFT code, 2 runs (13 to 16 atoms): 329 to 473 s each on 8 vCPUs (AMD EPYC).", "single points in four functionals, with PBE0's charges and bond orders, in the DFT code, 2 runs (13 to 16 atoms): 123 to 165 s each on 8 vCPUs (AMD EPYC).", "PBE0-D3(BJ) relaxations and vibrations, in the DFT code (3 atoms): 11 s on 4 vCPUs (AMD EPYC).", "single points in four functionals, with PBE0's charges and bond orders, in the DFT code (3 atoms): 13 s on 4 vCPUs (AMD EPYC).", "PBE0 single points without and with spin–orbit coupling, in the DFT code, 3 runs (3 to 16 atoms): 6 to 84 s each on 4 vCPUs (AMD EPYC).", "CCSD(T) in a triple-zeta basis, and MP2 in a quadruple-zeta one, in the DFT code, 2 runs (13 to 16 atoms): 286 to 691 s each on 16 vCPUs (AMD EPYC).", "CCSD(T) in a triple-zeta basis, and MP2 in a quadruple-zeta one, in the DFT code (3 atoms): 6 s on 4 vCPUs (AMD EPYC).", "PBE0-D3(BJ) single points of the two unrelaxed fragments, in the DFT code (13 atoms): 24 s on 4 vCPUs (AMD EPYC)."]}